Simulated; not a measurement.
{"material": "amorphous SiO₂/largely crystalline HfO₂ with an oxide layer of 75% Ac and 25% Sr", "family": "dipole layers between amorphous silica and largely crystalline hafnia", "design": {"dopant": "Ac", "codopant": "Sr", "share": 25}, "added_cations_1e14_per_cm2": {"Ac": 5.44, "Sr": 1.81}, "method": "Learned potentials made this structure. NEP89 quenched the two films, and PET-MAD relaxed them, and then, with every mass set to 25 u, melted the middle of the stack at 5000 K, held it at 3200 K for 4.5 ps, cooled it to 1400 K in 9 ps and then to 100 K, and relaxed it. r²SCAN at 500 eV (PAW, Γ point, dipole correction) then relaxed it for up to 12 steps, towards 0.12 eV/Å. Atoms tagged 0 stayed where the potentials put them, and those tagged 2 moved as one body. The undoped stacks' and crystalline oxides' values were calculated beforehand in the DFT code, with the same PAW files. A threshold shift is the vacuum step of a blank, which is the same stack with a layer of HfO₂, less this stack's.", "check_against_measurements": "This method missed its check: for six elements, differences between mean shifts were 0.32 V off, where 0.25 was allowed and predicting no change gives 0.44. That supports a large change's direction, and not its size. The other quantities are unchecked. No measured shift was compared for Ac. Measured with Sr alone, in other stacks: the most negative of five caps of unknown dose (Kirsch et al., Applied Physics Letters, 2008), whose shifts were 0.25 to 0.6 V in size (Sivasubramani et al., VLSI Symposium 2007).", "limits": "There is no silicon channel, gate metal or fixed charge, and the layer was put at the interface by hand. The potentials have no explicit long-range electrostatics. PET-MAD's energies favour large dipoles more than r²SCAN's do, so it probably exaggerates differences between layers. The slab's free faces can set its gap. The melt's height is fixed by an assumed volume for each oxide, which the added thickness mostly repeats.", "note": "This is one small glass. Its step scatters from glass to glass by 0.6 to 1.2 V, depending on the layer, so only the mean of many is a prediction. A state's shares are as the DFT code divides it among the atoms, and another division would give other shares.", "zero_of_the_shifts": "The blank only adds HfO₂ to HfO₂, which should shift nothing, yet its vacuum step lies 0.26 ± 0.05 V from that of the stack with no layer, for an unknown cause. So the zero of these shifts is unsure by about that much, and those from the blank were mostly more negative than the measured ones.", "threshold_shift_of_all_cells_V": {"mean": -0.721, "standard_error": 0.079, "cells": 128, "mean_from_the_stack_with_no_layer": -0.456}, "r2SCAN": {"vacuum_step_hafnia_less_silica_eV": 1.105, "slab_gap_eV": 3.162, "highest_filled_state_shares": {"Si": 0.0, "O": 0.95, "Hf": 0.04, "Ac": 0.0, "Sr": 0.0}, "lowest_empty_state_shares": {"Si": 0.27, "O": 0.67, "Hf": 0.0, "Ac": 0.06, "Sr": 0.0}, "threshold_shift_V": -3.08, "largest_force_left_eV_per_angstrom": 0.108, "dopants": {"Ac": {"effective_coordination_number": 5.53, "oxygen_bond_angstrom": 2.51, "share_of_its_oxygens_on_Si": 0.57, "share_of_its_oxygens_on_Hf": 0.46}, "Sr": {"effective_coordination_number": 6.64, "oxygen_bond_angstrom": 2.549, "share_of_its_oxygens_on_Si": 0.5, "share_of_its_oxygens_on_Hf": 0.64}}, "Si_O_Si_bridges": 40, "oxygens_on_one_Si": 16, "O_O_bonds": 0}, "structure_from_the_learned_potentials": {"cell_angstrom": [10.5, 10.5, 30.0], "elements": "Si Si O O O Si O Si Si O O Si O O Si O O O O O O Si O O Si Si Si Si O O O Si O O O O Si O Si O O O O O Si O O O Si O O Si O Si O O Si O O O Si O Si O O O O O Si O Si O O O O Hf O Hf O Hf O O Hf O Hf Hf O O Hf O O O Hf O Hf O Hf O O O Hf O Hf O Hf Hf O Hf O O O O O O O O O O O O Hf O O O O Hf Hf O O Hf O O O Hf Hf Hf O Hf O O Hf O O O O Ac O Ac O Ac Ac O O O Ac Ac O O Sr O O O Sr", "tags": "0110110001000111101101101011110110011101111111001001001110100000110001002121111122221222211212122111112211122121112121212212121212222122211122111111111111111111111", "positions_angstrom": [[5.265, 9.789, 6.519], [7.455, 5.831, 9.599], [6.386, 3.212, 13.676], [4.364, 3.748, 6.924], [1.186, 9.097, 10.852], [0.934, 0.749, 13.921], [2.082, 4.79, 7.575], [4.171, 7.804, 8.533], [0.012, 1.104, 7.246], [5.499, 7.25, 12.542], [4.382, 6.175, 8.252], [0.307, 8.926, 6.255], [2.952, 1.602, 7.729], [9.897, 1.341, 13.791], [10.36, 8.194, 10.963], [9.721, 5.333, 18.418], [1.639, 1.819, 14.894], [5.263, 8.869, 7.897], [10.494, 4.972, 11.878], [9.364, 0.585, 11.168], [6.665, 4.502, 9.045], [5.528, 7.899, 11.039], [1.78, 2.907, 9.454], [0.81, 10.486, 6.358], [9.019, 1.461, 12.442], [8.231, 9.89, 6.492], [4.543, 6.423, 13.597], [8.936, 4.608, 12.239], [3.35, 5.92, 12.609], [3.23, 9.307, 12.474], [0.596, 0.721, 8.744], [6.214, 2.059, 12.621], [4.897, 1.227, 12.857], [3.448, 6.298, 5.883], [4.139, 8.991, 5.593], [9.961, 7.9, 12.453], [2.281, 10.141, 11.489], [6.448, 2.581, 11.05], [2.056, 1.378, 9.062], [2.109, 5.194, 10.517], [9.091, 8.677, 10.003], [5.244, 5.385, 14.571], [8.159, 5.344, 10.986], [7.461, 0.974, 12.766], [0.513, 5.319, 10.371], [1.474, 0.71, 12.408], [1.498, 8.148, 5.464], [10.365, 4.466, 9.051], [7.428, 7.254, 17.116], [6.758, 9.815, 5.833], [2.825, 8.132, 7.674], [5.684, 3.541, 9.964], [8.307, 6.558, 8.344], [2.994, 7.885, 6.067], [4.152, 7.991, 10.132], [2.822, 0.496, 10.181], [3.125, 4.569, 11.651], [8.932, 0.849, 6.883], [3.801, 7.502, 14.579], [9.318, 9.075, 5.565], [3.603, 5.219, 7.144], [0.397, 2.699, 7.136], [4.455, 2.186, 7.531], [5.073, 0.924, 6.694], [4.504, 4.306, 10.73], [2.72, 3.456, 12.665], [5.297, 2.321, 8.93], [10.45, 8.149, 7.673], [1.056, 3.74, 8.244], [6.142, 9.352, 11.266], [9.045, 8.014, 8.503], [8.076, 9.159, 7.925], [2.046, 6.002, 24.477], [5.54, 5.262, 20.911], [9.041, 6.002, 24.473], [0.151, 6.989, 17.442], [7.352, 5.789, 16.481], [3.664, 5.925, 20.378], [6.724, 1.195, 18.495], [7.214, 1.035, 20.455], [9.034, 3.192, 24.533], [2.04, 0.751, 24.483], [0.292, 2.043, 24.111], [0.296, 0.79, 22.527], [9.07, 3.465, 18.262], [9.048, 9.881, 23.013], [9.046, 0.753, 24.484], [0.291, 3.516, 22.724], [3.793, 7.292, 24.109], [1.003, 9.844, 14.703], [3.942, 7.427, 19.077], [5.543, 8.442, 24.536], [7.324, 5.685, 20.203], [5.539, 0.751, 24.469], [2.046, 8.641, 19.447], [7.301, 0.784, 22.526], [2.044, 4.629, 23.005], [9.115, 5.066, 20.895], [2.051, 4.618, 20.779], [8.937, 7.824, 16.921], [5.531, 2.892, 18.415], [5.698, 10.171, 20.811], [9.038, 4.627, 23.007], [7.279, 6.038, 22.527], [0.461, 5.954, 20.354], [3.655, 1.011, 20.352], [8.656, 3.357, 16.285], [5.536, 4.632, 23.009], [2.046, 3.194, 24.533], [0.105, 7.669, 19.397], [2.043, 8.444, 24.535], [1.852, 8.194, 17.336], [2.006, 10.089, 20.959], [1.882, 2.063, 20.089], [7.298, 8.762, 22.724], [7.136, 7.094, 18.781], [5.538, 6.0, 24.487], [8.911, 10.285, 20.866], [3.781, 0.782, 22.522], [1.704, 5.67, 18.541], [5.544, 9.873, 23.006], [5.536, 3.192, 24.533], [2.086, 7.205, 20.869], [3.794, 8.758, 22.716], [5.752, 3.386, 16.475], [3.788, 2.042, 24.103], [2.24, 3.593, 18.58], [3.79, 3.506, 22.708], [7.194, 4.068, 19.023], [7.292, 7.291, 24.111], [0.296, 8.762, 22.714], [0.298, 6.039, 22.522], [7.286, 3.512, 22.714], [0.164, 0.79, 20.339], [0.296, 7.296, 24.105], [2.045, 9.88, 23.007], [3.797, 6.035, 22.525], [7.083, 4.296, 15.269], [9.138, 2.121, 19.806], [4.142, 4.585, 18.803], [7.289, 2.045, 24.105], [9.048, 8.442, 24.536], [5.362, 2.226, 20.44], [3.487, 10.082, 18.924], [8.904, 3.007, 12.01], [2.156, 0.297, 16.894], [0.152, 6.853, 10.057], [3.717, 6.22, 16.879], [0.49, 2.9, 17.726], [7.44, 0.234, 10.014], [5.166, 9.639, 14.068], [2.59, 4.045, 16.518], [8.627, 4.903, 13.78], [6.218, 8.138, 16.499], [0.405, 3.858, 15.305], [1.387, 7.699, 13.798], [0.802, 6.239, 15.629], [3.666, 2.068, 18.295], [3.982, 2.762, 14.713], [4.128, 0.274, 15.65], [6.468, 7.016, 10.057], [0.661, 10.223, 18.789], [5.665, 9.26, 18.545]]}, "structure_after_r2SCAN": {"cell_angstrom": [10.5, 10.5, 30.0], "elements": "Si Si O O O Si O Si Si O O Si O O Si O O O O O O Si O O Si Si Si Si O O O Si O O O O Si O Si O O O O O Si O O O Si O O Si O Si O O Si O O O Si O Si O O O O O Si O Si O O O O Hf O Hf O Hf O O Hf O Hf Hf O O Hf O O O Hf O Hf O Hf O O O Hf O Hf O Hf Hf O Hf O O O O O O O O O O O O Hf O O O O Hf Hf O O Hf O O O Hf Hf Hf O Hf O O Hf O O O O Ac O Ac O Ac Ac O O O Ac Ac O O Sr O O O Sr", "tags": "0110110001000111101101101011110110011101111111001001001110100000110001002121111122221222211212122111112211122121112121212212121212222122211122111111111111111111111", "positions_angstrom": [[5.265, 9.789, 6.519], [7.406, 5.877, 9.576], [6.556, 3.34, 13.674], [4.364, 3.748, 6.924], [1.211, 9.151, 10.923], [1.011, 1.043, 13.824], [2.082, 4.79, 7.575], [4.171, 7.804, 8.533], [0.012, 1.104, 7.246], [5.611, 7.39, 12.467], [4.382, 6.175, 8.252], [0.307, 8.926, 6.255], [2.952, 1.602, 7.729], [9.982, 1.651, 13.694], [10.376, 8.239, 10.948], [9.773, 5.766, 18.312], [1.744, 2.123, 14.756], [5.263, 8.869, 7.897], [10.512, 5.066, 11.82], [9.458, 0.784, 11.112], [6.665, 4.502, 9.045], [5.54, 8.018, 10.97], [1.781, 2.906, 9.447], [0.81, 10.486, 6.358], [9.068, 1.664, 12.372], [8.231, 9.89, 6.492], [4.566, 6.598, 13.458], [8.945, 4.777, 12.195], [3.388, 6.183, 12.404], [3.306, 9.452, 12.455], [0.596, 0.721, 8.744], [6.294, 2.185, 12.643], [4.956, 1.412, 12.914], [3.448, 6.298, 5.883], [4.139, 8.991, 5.593], [9.965, 7.907, 12.418], [2.331, 10.236, 11.482], [6.449, 2.652, 11.043], [2.056, 1.378, 9.062], [2.116, 5.257, 10.405], [9.128, 8.745, 9.976], [5.205, 5.459, 14.348], [8.143, 5.505, 10.962], [7.541, 1.087, 12.718], [0.52, 5.387, 10.319], [1.549, 0.892, 12.312], [1.498, 8.148, 5.464], [10.365, 4.466, 9.051], [7.516, 7.698, 16.892], [6.758, 9.815, 5.833], [2.825, 8.132, 7.674], [5.665, 3.564, 9.961], [8.307, 6.558, 8.344], [2.994, 7.885, 6.067], [4.121, 8.041, 10.118], [2.87, 0.494, 10.123], [3.134, 4.752, 11.596], [8.932, 0.849, 6.883], [3.907, 7.683, 14.476], [9.318, 9.075, 5.565], [3.603, 5.219, 7.144], [0.397, 2.699, 7.136], [4.455, 2.186, 7.531], [5.073, 0.924, 6.694], [4.487, 4.366, 10.672], [2.718, 3.725, 12.691], [5.297, 2.321, 8.93], [10.45, 8.149, 7.673], [1.056, 3.74, 8.244], [6.15, 9.477, 11.105], [9.045, 8.014, 8.503], [8.076, 9.159, 7.925], [2.108, 6.524, 24.363], [5.629, 5.799, 20.779], [9.104, 6.524, 24.36], [0.276, 7.361, 17.331], [7.145, 6.266, 16.252], [3.736, 6.402, 20.265], [6.819, 1.679, 18.386], [7.289, 1.461, 20.343], [9.097, 3.714, 24.419], [2.102, 1.273, 24.369], [0.355, 2.565, 23.997], [0.358, 1.312, 22.414], [9.125, 3.904, 18.19], [9.11, 10.403, 22.9], [9.108, 1.275, 24.371], [0.354, 4.038, 22.611], [3.856, 7.813, 23.996], [1.02, 10.166, 14.645], [4.009, 7.864, 18.942], [5.605, 8.963, 24.423], [7.399, 6.218, 20.04], [5.601, 1.273, 24.356], [2.106, 9.091, 19.346], [7.363, 1.306, 22.413], [2.106, 5.151, 22.892], [9.157, 5.579, 20.782], [2.109, 5.098, 20.688], [9.069, 8.079, 16.627], [5.604, 3.36, 18.376], [5.743, 10.629, 20.672], [9.101, 5.149, 22.894], [7.342, 6.56, 22.413], [0.521, 6.414, 20.253], [3.739, 1.449, 20.241], [8.695, 3.801, 16.234], [5.598, 5.153, 22.896], [2.108, 3.716, 24.42], [0.178, 8.1, 19.254], [2.106, 8.966, 24.421], [1.919, 8.62, 17.229], [2.07, 10.558, 20.851], [1.942, 2.517, 20.02], [7.36, 9.284, 22.611], [7.227, 7.592, 18.555], [5.601, 6.521, 24.374], [8.983, 10.74, 20.769], [3.844, 1.304, 22.408], [1.758, 6.069, 18.433], [5.606, 10.395, 22.892], [5.598, 3.714, 24.42], [2.144, 7.669, 20.758], [3.857, 9.28, 22.603], [5.795, 3.735, 16.414], [3.85, 2.564, 23.989], [2.296, 3.988, 18.517], [3.853, 4.028, 22.595], [7.252, 4.585, 18.908], [7.355, 7.813, 23.997], [0.358, 9.284, 22.601], [0.36, 6.561, 22.408], [7.348, 4.034, 22.601], [0.23, 1.267, 20.236], [0.358, 7.817, 23.991], [2.107, 10.402, 22.894], [3.86, 6.557, 22.412], [7.115, 4.614, 15.197], [9.188, 2.587, 19.747], [4.19, 5.008, 18.741], [7.351, 2.567, 23.992], [9.111, 8.964, 24.423], [5.473, 2.688, 20.371], [3.539, 10.517, 18.837], [8.849, 3.19, 11.912], [2.199, 0.689, 16.817], [0.166, 6.922, 9.979], [3.741, 6.539, 16.773], [0.529, 3.307, 17.672], [7.522, 0.371, 9.982], [5.371, 9.807, 14.137], [2.679, 4.321, 16.464], [8.662, 5.137, 13.716], [6.467, 8.758, 16.254], [0.506, 4.176, 15.221], [1.468, 8.025, 13.757], [1.03, 6.53, 15.594], [3.759, 2.488, 18.286], [4.088, 2.996, 14.696], [4.282, 0.464, 15.734], [6.407, 7.078, 9.954], [0.705, 10.67, 18.706], [5.696, 9.796, 18.276]]}, "run_times": ["melt and quench of 2 cells with the learned potential PET-MAD, 64 runs (163 atoms): 2,123 to 6,211 s each on 4 vCPUs (AMD EPYC, Intel Xeon).", "r²SCAN relaxation, 128 runs (163 atoms): 343 to 2,501 s each on 16 vCPUs (AMD EPYC, Intel Xeon).", "HSE06 single point, 4 runs (163 atoms): 776 to 2,224 s each on 16 vCPUs (AMD EPYC, Intel Xeon)."]}